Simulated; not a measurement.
{"formula": "MgCoB4", "space_group": "Pbam", "property": "plasma frequency and Fermi velocity", "method": {"name": "r²SCAN", "program": "The DFT code and BoltzTraP2 26.3.1", "known_error": "In our tests on 28 metals, its plasma frequencies missed the measured ones by 13% in the median and were mostly too high, most of all in the magnets Fe and FeSn, at 1.7 and 2.6 times the measured."}, "notes": ["BoltzTraP2 interpolated the bands from 462 irreducible k-points. The sums over the Fermi surface are at 300 K, without spin–orbit coupling. The plasma frequency is Drude's, unscreened. All electrons are taken to have one mean free path λ, which isn't calculated. Correlations that make electrons heavier are left out."], "values": {"plasma_frequency_eV": 2.13, "rms_fermi_velocity_1e5_m_per_s": 3.62, "resistivity_times_mean_free_path_1e-16_ohm_m2": 41.7, "lowest_plasma_frequency_eV": 1.61, "highest_plasma_frequency_eV": 2.45, "resistivity_times_mean_free_path_along_best_axis_1e-16_ohm_m2": 34.0, "resistivity_times_mean_free_path_along_worst_axis_1e-16_ohm_m2": 68.7}, "structure": {"cell": {"a": 5.784, "b": 11.13, "c": 3.13}, "sites": [["Mg", "4g", 0.128, 0.1505, 0], ["Co", "4g", 0.1388, 0.4101, 0], ["B", "4h", 0.0203, 0.6938, 0.5], ["B", "4h", 0.1133, 0.5486, 0.5], ["B", "4h", 0.136, 0.9703, 0.5], ["B", "4h", 0.2089, 0.8153, 0.5]], "relaxed_in": "r²SCAN", "starting_structure": "a calculated one from the Open Quantum Materials Database"}, "ground_state": {"method": "r²SCAN", "program": "dft", "energy_above_hull_meV_per_atom": 0, "magnetic_order": "none"}, "notes_on_the_results": {"notes": ["The plasma frequency is 2.45 eV along b, 2.23 along a and 1.61 along c, with a root mean square of 2.13. On their own k-mesh, these sums have 0.11 states per eV and atom at the Fermi level.", "The resistivity times λ is 34.0 × 10⁻¹⁶ Ω m² along b, 35.7 along a and 68.7 along c, with a harmonic mean of 41.7."]}, "run_times": {"this_property": ["r²SCAN single point with band energies, 5 runs (24 atoms, 240 k-points): from 11 s (bands at 78 k-points) to 19 s (bands at 320 k-points) on 16 vCPUs (AMD EPYC), summing to 75 s.", "BoltzTraP2, band interpolation and Boltzmann transport, 3 runs (24 atoms, 6 bands): from 2 s (78 irreducible k-points) to 3 s (462 irreducible k-points) on 4 vCPUs (Intel Xeon), summing to 7 s.", "Together these used 20 vCPU-minutes."]}}